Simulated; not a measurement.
{"property": "formation energy and charge levels of a defect in a 2D semiconductor or insulator", "host": "monolayer InSe (GaSe type)", "formula": "InSe", "defect": "Sc on a site of Se", "symbol": "Sc_Se", "series": ["Atoms on a site of Se, in monolayer InSe, with what is put in changing", "Monolayers with Sc on the site of an anion, with the host changing"], "method": "Plane-wave PAW DFT in our DFT code, on a free-standing monolayer that repeats only in its plane, with no symmetry and no vibrations. r²SCAN+rVV10 made 99 rough relaxations in a cell of 36 sites at one k-point, from different sites, remade bonds, random moves and net spins, and from the lowest neutral shapes among 120 relaxations in a learned potential. The search had no starts from the learned potential PET-MAD. In 3,051 other cases its starts gave a neutral form over 0.1 eV (4% of a typical gap) below the other first starts' in 1.0%, and such a form of another defect in 2.4%. That test covered only neutral states. r²SCAN+rVV10 relaxed the lowest few at each charge in the main cell of 144 sites at Γ, and HSE06, which has no dispersion here, relaxed the lowest few of those, and each charge's shape at the next. r²SCAN+rVV10 also tried HSE06's lowest. rev-vdW-DF2 relaxed only r²SCAN+rVV10's lowest, or failing that HSE06's. Each of these three functionals has its own lattice, which is held. Forces were brought under 0.025 eV/Å. The charges from −2 to +2 were tried. The screened hybrid is a single point on HSE06's structure. It is r²SCAN with a share of exact exchange that follows the sheet's calculated screening, from 14% at short range to 100% at long range. Spin–orbit coupling is only in the values that name it, which are single points with any moment along the normal. Each listed charge's lowest state in the main cell was tested by our DFT code's search for lower electronic states. A charged cell is corrected to a lone defect by our own form of the dielectric-slab correction (after Komsa and others, Phys. Rev. X 4, 031044), with r²SCAN+rVV10's static polarisabilities and the far atoms' potentials.", "lab_check_and_known_error": "This kind missed its lab check for levels, sites and ionisation energies, and passed it for the type of doping. The levels were measured by tunnelling in Mo and W dichalcogenides on substrates, while these sheets are free, and are themselves uncertain by 0.1 to 0.35 eV. With spin–orbit shifts added, HSE06's one-electron levels missed 21 measured depths by 0.30 eV on average (14% of the gap, against a mark of 10%), mostly by being shallower, and ordered 87% of clearly different pairs rightly. Its charge transition levels missed 12 by 0.29 eV (15%), the screened hybrid's by 0.27 (14%), and both ordered only 55% rightly. HSE06 had the measured type of doping in 24 of 26 cases, and the site, shape or spin in 10 of 14, some of them measured on thicker crystals, and two hosts' ionisation energies missed by 3% on average. Before doubtful measurements were set aside those were 25 of 29, 10 of 15 and, for three hosts, 6%. No formation energy was checked against a measurement. In r²SCAN+rVV10, and mostly in Mo and W dichalcogenides, a cell about twice as large moved formation energies and levels by 0.02 eV on average (under 1% of the mean energy or gap), though a shallow carrier's can move by 0.2. In that functional VASP repeated 49 formation energies to 0.02 eV on average (0.7% of their mean size), and 99 levels to under 0.01 eV (0.3% of the gap). In 59 cases from across this kind, a search with three times the starts found an HSE06 state that was over 0.1 eV lower (4% of a typical gap) at 10 of 195 charges, by up to 0.85 eV, though at none in a Mo or W dichalcogenide.", "definitions": "A defect counts as named while its guests stay near their sites and no other atom leaves its own by most of a bond. Other defects of the same atoms, such as swaps, weren't searched in full. Charge transition levels are thermodynamic, between the lowest shapes and spins found at each charge, and include the weakly screened energy of charging a sheet in vacuum. Of the band gaps, only the screened hybrid's and G₀W₀'s have that energy too, so a level just beyond another method's edge (a negative depth) can be inside a free sheet's gap. The screened hybrid's depths can be a few tenths of an eV too large, as its gap is mostly wider than G₀W₀'s and lacks spin–orbit coupling. A substrate or a dielectric would narrow the gap, and make donors and acceptors shallower. A carrier spreads over the cell if its mean weight on the outer half of the atoms is over 60% of that on all. A charge that is only such a carrier isn't counted, and a method that doesn't hold a charge has no value for its levels. A defect that is positive at mid-gap acts as a donor, and one that is negative as an acceptor, while a neutral one may still be a deep trap. There two charges are given where a level lies within 0.1 eV, and a neutral defect's spread carrier counts as given up. The screening length is 2π times the in-plane polarisability. One-electron levels are Kohn–Sham eigenvalues above that method's valence band, aligned by the far atoms with no charge correction. They're among the ten bands on either side of the last filled one, less those that spread over the cell. Without spin or spin–orbit coupling each holds two electrons. HSE06's solid reservoirs have r²SCAN+rVV10's cells, which are scaled to its own minimum unless they hold layers, chains or molecules. In a limit that is rich in one of the host's elements, the monolayer sets the other's, and no further compound is considered. A method in which the monolayer is unstable against its elements has no such limits. Heights count from the bent sheet, and nearest atoms are in Å from the defect's middle, with z along the normal. Moments are Hirshfeld's. A small v is a vacancy.", "notes": ["In HSE06 and r²SCAN+rVV10 neutral Sc_Se is metastable, since the same atoms are lower as another defect, which is described at the end. No barrier between them was calculated, and no other neutral value is of that form.", "Sc_Se(-1) is counted, in r²SCAN+rVV10 and the runs that start from it, with another shape. There: One In lies 0.76 Å outwards and 0.84 Å sideways from a site of In, with 2 Se at 2.84 Å, 1 Sc at 3.07 Å and 3 In at 3.08 and 3.21 (×2) Å. One Sc lies 0.54 Å beyond the sheet's outer plane of atoms, in a hollow, with 2 Se at 2.74 Å and 4 In at 2.81 (×2), 3.07 and 3.62 Å. A site of Se is empty, and around it In–In is 3.72 Å, against 4.01 Å in the perfect sheet. Those two sites are 2.64 Å apart. The sheet bends by 0.2 Å across the cell.", "At the charge +2 the atoms ended in HSE06 as another defect than when neutral, or didn't settle, so the levels and the stable charges leave it out.", "At the charge +1 the atoms ended as another defect than HSE06's, or didn't settle, in rev-vdW-DF2, so those values are left out.", "In r²SCAN+rVV10 the level to the charge -2 lies well inside the conduction band, and isn't listed."], "host_values": {"lattice_constants_Å": {"HSE06": [4.039], "r²SCAN+rVV10": [4.007], "rev-vdW-DF2": [4.049]}, "bonds_in_HSE06_Å": {"In–Se": [2.65], "In–In": [2.8]}, "band_gap_eV": {"HSE06": 2.27, "screened hybrid": 3.18, "r²SCAN+rVV10": 2.07, "rev-vdW-DF2": 1.46, "r²SCAN+rVV10 with spin–orbit coupling": 2.05, "G₀W₀ from r²SCAN, on HSE06's structure": 3.02}, "valence_band_from_the_vacuum_eV": {"HSE06": -6.43, "screened hybrid": -6.95, "r²SCAN+rVV10": -6.27, "rev-vdW-DF2": -6.16, "r²SCAN+rVV10 with spin–orbit coupling": -6.24}, "static_screening_length_in_r²SCAN+rVV10_Å": 40.1, "carriers_trapped_by_the_perfect_sheet": {"about": "In the same cells and methods, the sheet with no defect was searched for a pair of holes or of electrons that traps itself, from joined atoms and broken bonds, and in HSE06 for a single carrier, from a few distortions. A positive depth means that they are lower trapped than in the band, and a negative one that the state is metastable. No barrier to trapping was calculated, and none of this was checked against a measurement.", "states": [{"carriers": "a hole", "structure_in_HSE06": "No bond is made or broken. The largest moment is 0.09 μB, on Se.", "transition": "(+1/0)", "above_the_valence_band_eV": {"HSE06": -0.24, "screened hybrid": 0.2}}, {"carriers": "two holes", "structure_in_HSE06": "One In lies 1.09 Å outwards from a site of In, with 3 Se at 2.52 Å. One In lies 1.09 Å outwards from a site of In, with 3 Se at 2.52 Å. Those two sites are 2.80 Å apart, one above the other.", "transition": "(+2/0)", "above_the_valence_band_eV": {"HSE06": -0.41, "screened hybrid": -0.05, "r²SCAN+rVV10": -0.74}}]}, "formation_energy_eV_per_formula_unit": {"HSE06": -1.29, "r²SCAN+rVV10": -1.2, "rev-vdW-DF2": -0.89}}, "formation_energy_when_neutral_eV": {"caution": "Some of these results are doubtful; see the notes after them.", "from hcp Sc and solid Se (P3_121)": {"HSE06": 2.99, "r²SCAN+rVV10": 2.89, "rev-vdW-DF2": 2.53}, "on the two limits": "They are lower bounds, since a guest's own compounds with the host's elements may form first, which can raise them by several eV.", "In-rich, with Sc from hcp Sc": {"HSE06": 1.7, "r²SCAN+rVV10": 1.69, "rev-vdW-DF2": 1.64}, "Se-rich, with Sc from hcp Sc": {"HSE06": 2.99, "r²SCAN+rVV10": 2.89, "rev-vdW-DF2": 2.53}, "notes_on_the_results": {"caution": ["At the charge 0 the same atoms were 1.0 eV lower as another defect, in HSE06, which isn't counted."]}}, "charge_with_the_Fermi_level_at_mid_gap": {"HSE06": "+1 or 0", "screened hybrid": "+1 or 0", "r²SCAN+rVV10": "0"}, "charges_stable_within_the_gap": {"HSE06": [1, 0, -1], "screened hybrid": [1, 0, -1]}, "charge_transition_levels": [{"transition": "(+1/0)", "caution": "Some of these results are doubtful; see the notes after them.", "from_the_vacuum_eV": {"HSE06": -5.33, "screened hybrid": -5.44, "r²SCAN+rVV10": -5.41, "r²SCAN+rVV10 with spin–orbit coupling": -5.41}, "above_the_valence_band_eV": {"HSE06": 1.11, "screened hybrid": 1.51, "r²SCAN+rVV10": 0.86, "r²SCAN+rVV10 with spin–orbit coupling": 0.83}, "below_the_conduction_band_eV": {"HSE06": 1.16, "screened hybrid": 1.67, "r²SCAN+rVV10": 1.21, "r²SCAN+rVV10 with spin–orbit coupling": 1.22}, "notes_on_the_results": {"caution": ["At the charge +1 the same atoms were 0.4 eV lower as another defect, in r²SCAN+rVV10's rough search, though against the neutral state the counted one then gained most of that in the main cell. At the charge 0 the same atoms were 1.0 eV lower as another defect, in HSE06, which isn't counted."]}}, {"transition": "(0/-1)", "caution": "Some of these results are doubtful; see the notes after them.", "from_the_vacuum_eV": {"HSE06": -4.39, "screened hybrid": -4.38, "r²SCAN+rVV10": -4.4, "rev-vdW-DF2": -4.67, "r²SCAN+rVV10 with spin–orbit coupling": -4.39}, "above_the_valence_band_eV": {"HSE06": 2.04, "screened hybrid": 2.57, "r²SCAN+rVV10": 1.87, "rev-vdW-DF2": 1.49, "r²SCAN+rVV10 with spin–orbit coupling": 1.85}, "below_the_conduction_band_eV": {"HSE06": 0.22, "screened hybrid": 0.61, "r²SCAN+rVV10": 0.2, "rev-vdW-DF2": -0.03, "r²SCAN+rVV10 with spin–orbit coupling": 0.2}, "notes_on_the_results": {"caution": ["At the charge -1, r²SCAN+rVV10 has another shape or spin than HSE06, and rev-vdW-DF2 starts from that. At the charge 0 the same atoms were 1.0 eV lower as another defect, in HSE06, which isn't counted. At the charge -1 the same atoms were 1.2 eV lower as another defect, in r²SCAN+rVV10's rough search, which isn't counted."]}}], "agreement_of_the_methods": "HSE06, r²SCAN+rVV10 and rev-vdW-DF2 agree on the sign of the formation energy from the elements, and span 0.46 eV, or 15% of the largest. HSE06, screened hybrid and r²SCAN+rVV10 agree on its charge at mid-gap, though a level lies close to there. From the vacuum, the 3 functionals' (+1/0) levels span 0.11 eV, or 5% of HSE06's gap. From the vacuum, the 4 functionals' (0/-1) levels span 0.29 eV, or 13% of HSE06's gap.", "states": [{"charge": 1, "method": "HSE06", "net_spin_μB": 0, "structure": "One Sc lies 0.45 Å beyond the sheet's outer plane of atoms, with 2 Se at 2.58 Å and 3 In at 2.88 (×2) and 3.48 Å. A site of Se is empty, and around it In–In is 3.29, 3.31 and 4.11 Å, against 4.04 Å in the perfect sheet.", "Bader_charges_e": ["Sc +1.52"], "one_electron_levels_in_the_gap_eV": {"HSE06": ["0.11: filled, 52% on Se, 42% on In, 6% on Sc", "0.52: filled, 43% on In, 29% on Se, 28% on Sc", "1.80: empty, 41% on In, 35% on Sc, 24% on Se"], "r²SCAN+rVV10 with spin–orbit coupling": ["0.10 (×2): filled", "0.51 (×2): filled", "1.30 (×2): empty", "1.73 (×2): empty", "1.99 (×2): empty"]}, "charge_correction_eV": 0.74, "nearest_atoms": ["Sc 0.74 -0.43 3.00", "In -2.37 1.38 1.39", "In 0.88 1.87 1.26", "Se 1.18 -2.93 2.53", "Se 3.12 0.45 2.52", "In -1.16 -1.70 1.24", "In 3.36 -1.93 1.26", "Se -4.58 0.39 2.58", "Se -2.62 3.79 2.59"], "next_states_found": [{"higher_by_eV": {"HSE06": 0.39}, "net_spin_μB": 2, "structure": "One Sc lies 0.63 Å outwards and 1.28 Å sideways from a site of Se, with 2 Se at 2.78 Å and 3 In at 2.82 and 3.20 (×2) Å. Around a taken site of Se, In–In has closed from 4.04 to 3.35 Å. The sheet bends by 0.3 Å across the cell."}, {"higher_by_eV": {"HSE06": 0.5}, "net_spin_μB": 0, "structure": "One Sc lies 0.59 Å outwards and 1.31 Å sideways from a site of Se, with 2 Se at 2.75 Å and 3 In at 2.82 and 3.19 (×2) Å. Around a taken site of Se, In–In has closed from 4.04 to 3.35 Å. The sheet bends by 0.3 Å across the cell. Its moments are opposed (a broken-symmetry state), so this isn't a true gap between multiplets."}]}, {"charge": 0, "method": "HSE06", "net_spin_μB": 1, "structure": "One Sc lies 0.46 Å beyond the sheet's outer plane of atoms, in a hollow, with 2 Se at 2.69 Å and 4 In at 2.88 (×2), 3.33 and 3.58 Å. A site of Se is empty, and around it In–In is 3.15 (×2) and 4.13 Å, against 4.04 Å in the perfect sheet. Of the host's atoms, these have drawn together: In–In from 4.04 to 3.15 Å (×2). The sheet bends by 0.2 Å across the cell.", "largest_moments_μB": ["Sc 0.62", "In 0.09", "In 0.06", "In 0.05"], "Bader_charges_e": ["Sc +1.39"], "one_electron_levels_in_the_gap_eV": {"HSE06": ["0.07: up, filled, 66% on Se, 34% on In", "0.27: up, filled, 56% on Se, 40% on In", "0.75: up, filled, 47% on In, 30% on Se, 23% on Sc", "0.99: up, filled, 51% on Sc, 30% on In, 19% on Se", "0.07: down, filled, 66% on Se, 34% on In", "0.34: down, filled, 52% on Se, 43% on In, 5% on Sc", "0.91: down, filled, 51% on In, 30% on Se, 19% on Sc", "2.22: down, empty, 51% on In, 33% on Se, 17% on Sc"], "r²SCAN+rVV10 with spin–orbit coupling": ["0.07 (×2): filled", "0.27: filled", "0.33: filled", "0.72: filled", "0.85: filled", "1.01: filled", "1.84: empty"]}, "nearest_atoms": ["Sc 0.64 -0.37 2.98", "In -1.98 1.15 1.62", "Se 1.25 -2.95 2.56", "Se 3.18 0.39 2.56", "In -1.01 -1.80 1.12", "In 1.06 1.78 1.12", "In 3.37 -1.95 1.27", "Se -4.48 0.32 2.61", "Se -2.52 3.72 2.61"], "next_states_found": [{"higher_by_eV": {"HSE06": 0.22}, "net_spin_μB": 1, "structure": "One Sc lies 0.59 Å beyond the sheet's outer plane of atoms, in a hollow, with 3 In at 2.68 and 3.21 (×2) Å and 2 Se at 2.71 Å. A site of Se is empty, and around it In–In is 3.21, 3.52 and 3.57 Å, against 4.04 Å in the perfect sheet. Of the host's atoms, these have drawn together: In–In from 4.04 to 3.21 Å. Of the host's atoms, these have drawn apart: In–Se from 2.65 to 3.10 Å. The sheet bends by 0.3 Å across the cell."}]}, {"charge": -1, "method": "HSE06", "net_spin_μB": 0, "structure": "One Sc lies 0.56 Å beyond the sheet's outer plane of atoms, with 3 In at 2.67, 3.04 and 3.07 Å and 2 Se at 2.73 Å. A site of Se is empty, and around it In–In is 3.35, 3.37 and 3.40 Å, against 4.04 Å in the perfect sheet. Of the host's atoms, these have drawn apart: In–Se from 2.65 to 3.22 Å and In–Se from 2.65 to 3.30 Å. The sheet bends by 0.2 Å across the cell.", "Bader_charges_e": ["Sc +1.46"], "one_electron_levels_in_the_gap_eV": {"HSE06": ["0.10 (×2): filled, 64% on Se, 34% on In", "0.40: filled, 50% on Se, 45% on In, 5% on Sc", "1.02: filled, 45% on In, 29% on Se, 26% on Sc", "1.15: filled, 51% on In, 29% on Se, 20% on Sc"], "r²SCAN+rVV10 with spin–orbit coupling": ["0.17 (×2): filled", "0.53 (×2): filled", "1.04 (×2): filled", "1.19 (×2): filled"]}, "charge_correction_eV": 0.61, "nearest_atoms": ["Sc 0.01 -0.72 3.06", "In 1.68 1.46 1.75", "In -1.70 1.44 1.71", "In -0.02 -1.17 0.43", "Se 1.93 -2.61 2.67", "Se -1.93 -2.59 2.61", "Se -2.01 4.05 2.63", "Se 2.00 4.08 2.65"], "next_states_found": [{"higher_by_eV": {"HSE06": 0.01}, "net_spin_μB": 0, "structure": "One In lies 0.82 Å outwards and 0.83 Å sideways from a site of In, with 2 Se at 2.86 Å, 1 Sc at 3.10 Å and 3 In at 3.14 and 3.26 (×2) Å. One Sc lies 0.51 Å beyond the sheet's outer plane of atoms, in a hollow, with 2 Se at 2.74 Å and 4 In at 2.82 (×2), 3.10 and 3.62 Å. A site of Se is empty, and around it In–In is 3.76 Å, against 4.04 Å in the perfect sheet. Those two sites are 2.64 Å apart. The sheet bends by 0.2 Å across the cell."}]}], "lowest_neutral_shapes_of_the_search": [{"method": "r²SCAN+rVV10, roughly, in the small cell", "above_the_lowest_eV": 0.0, "net_spin_μB": 1, "structure": "One Sc lies 0.52 Å beyond the sheet's outer plane of atoms, with 2 Se at 2.64 and 2.71 Å and 4 In at 2.88 (×2), 3.29 and 3.57 Å. A site of Se is empty, and around it In–In is 3.08 (×2) and 4.04 Å, against 4.01 Å in the perfect sheet. Of the host's atoms, these have drawn together: In–In from 4.01 to 3.08 Å and In–In from 4.01 to 3.09 Å."}, {"method": "r²SCAN+rVV10, roughly, in the small cell", "above_the_lowest_eV": 0.19, "net_spin_μB": 1, "structure": "One Sc lies 0.64 Å outwards and 1.36 Å sideways from a site of Se, with 2 Se at 2.66 and 2.80 Å and 3 In at 2.74, 3.06 and 3.17 Å. Of the host's atoms, these have drawn together: In–In from 4.01 to 3.23 Å and In–In from 4.01 to 3.26 Å. Of the host's atoms, these have drawn apart: In–Se from 2.64 to 3.15 Å. The sheet bends by 0.2 Å across the cell."}, {"method": "r²SCAN+rVV10, roughly, in the small cell", "above_the_lowest_eV": 0.38, "net_spin_μB": 1, "structure": "One Sc lies 0.70 Å beyond the sheet's outer plane of atoms, in a hollow, with 3 In at 2.68 and 3.23 (×2) Å and 2 Se at 2.74 Å. A site of Se is empty, and around it In–In is 3.15 and 3.45 (×2) Å, against 4.01 Å in the perfect sheet. Of the host's atoms, these have drawn together: In–In from 4.01 to 3.15 Å. The sheet bends by 0.2 Å across the cell."}, {"method": "r²SCAN+rVV10, roughly, in the small cell", "above_the_lowest_eV": 0.9, "net_spin_μB": 3, "structure": "One In lies 0.83 Å inwards and 1.07 Å sideways from a site of In, with 3 In at 2.80 and 3.37 (×2) Å, 1 Sc at 2.87 Å and 2 Se at 2.96 Å. One Sc lies 1.42 Å outwards and 0.72 Å sideways from a site of In, with 2 Se at 2.71 Å and 3 In at 2.87 and 3.18 (×2) Å. A site of Se is empty, and around it In–In is 3.27 Å, against 4.01 Å in the perfect sheet. Those two sites are 2.65 Å apart."}], "the_same_neutral_atoms_as_another_defect": {"lower_by_eV": {"HSE06": 1.02, "r²SCAN+rVV10": 0.9}, "method": "HSE06", "net_spin_μB": 1, "structure": "One In lies 1.78 Å beyond the sheet's outer plane of atoms, with 1 Se at 2.91 Å, 1 In at 3.36 Å and 1 Sc at 3.59 Å. One Sc lies 0.32 Å outwards and 0.49 Å sideways from a site of In, with 2 Se at 2.59 and 2.62 Å and 4 In at 2.98, 3.18, 3.29 and 3.59 Å. A site of Se is empty, and around it In–In is 3.38 Å, against 4.04 Å in the perfect sheet. Those two sites are 2.65 Å apart."}, "run_times": ["r²SCAN+rVV10 single point in our DFT code (36 atoms): 12 s on 4 vCPUs (AMD EPYC).", "r²SCAN+rVV10 rough relaxations of the search, up to eight in turn, in our DFT code, 21 runs (36 atoms): 128 to 3,374 s each on 4 vCPUs (AMD EPYC 9755).", "relaxations with a learned potential, and not DFT (36 atoms): 5 s on one shared H100.", "r²SCAN+rVV10 single point in our DFT code, 6 runs (144 atoms): 79 to 449 s each on 16 vCPUs (AMD EPYC, AMD EPYC 9755, Intel Xeon Platinum 8488C).", "r²SCAN+rVV10 relaxation in our DFT code, 13 runs (144 atoms): 230 to 1,682 s each on 16 vCPUs (AMD EPYC 9755, Intel Xeon 6975P-C).", "HSE06 single point in our DFT code (144 atoms): 15 s on one H200.", "HSE06 relaxation in our DFT code, 19 runs (144 atoms): 16 to 126 s each on one H100.", "r²SCAN+rVV10 relaxation in our DFT code, in which at least one calculation stopped for want of memory, 3 runs (144 atoms): 790 to 1,114 s each on 16 vCPUs (AMD EPYC 9755).", "r²SCAN+rVV10 relaxation in our DFT code, 3 runs (144 atoms): 27 to 39 s each on one H100.", "r²SCAN+rVV10 search for a lower electronic state in our DFT code, 6 runs (144 atoms): 779 to 1,334 s each on 16 vCPUs (AMD EPYC 9755, Intel Xeon Platinum 8488C).", "HSE06 search for a lower electronic state in our DFT code, 7 runs (144 atoms): 48 to 92 s each on one H100.", "screened hybrid single point in our DFT code (144 atoms): 53 s on one H200.", "screened hybrid single point with a search for a lower electronic state in our DFT code, 4 runs (144 atoms): 98 to 305 s each on one H100.", "rev-vdW-DF2 single point in our DFT code (144 atoms): 48 s on 16 vCPUs (AMD EPYC).", "rev-vdW-DF2 relaxation with a search for a lower electronic state in our DFT code, 4 runs (144 atoms): 265 to 888 s each on 16 vCPUs (AMD EPYC 9755).", "r²SCAN+rVV10 spin–orbit single point in our DFT code (144 atoms): 18 s on one H200.", "r²SCAN+rVV10 spin–orbit single point with a search for a lower electronic state in our DFT code, 4 runs (144 atoms): 28 to 58 s each on one H100.", "r²SCAN+rVV10 search for a lower electronic state in our DFT code, in which at least one calculation stopped for want of memory (144 atoms): 597 s on 16 vCPUs (AMD EPYC 9755).", "r²SCAN+rVV10 search for a lower electronic state in our DFT code (144 atoms): 25 s on one H100."]}